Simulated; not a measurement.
{"material": "amorphous P₀.₉Si₀.₁O₂.₄₅ on Si", "family": "amorphous insulators on silicon, germanium and other cubic channels", "design": {"channel": "Si", "host": "P", "guest": "Si", "share": 0.1, "nitrogen": 0}, "what": "one periodic stack of amorphous P₀.₉Si₀.₁O₂.₄₅ and Si(001), with two interfaces", "formula": "O104P32Si92", "method": "A stack is periodic, with two abrupt interfaces on Si(001), and has no native oxide, interlayer, hydrogen or fixed charge. The insulator has just enough extra anions to take the electrons of the faces' cut bonds. The insulator was melted and quenched between the faces by the learned potential PET-MAD, with every mass set to 25 u, under restraints that keep the channel whole, its back bonds free of anions, the anions apart and the film unpolarised. Then r²SCAN relaxed it for up to about eight steps at one k-point, with the channel's inner planes held, and lined up the two sides by the potentials at their atoms. The insulator's edges are medians over 6 cells of the glass alone, which PET-MAD quenched and r²SCAN relaxed. They are from PBE0 with 1/ε∞ of exact exchange, in one snapshot of PET-MAD's zero-point and 300 K vibrations. The channel's edges are HSE06's at r²SCAN's lattice, with the valence edge raised as spin–orbit coupling raises r²SCAN's. The code is our DFT code, but for the channel's lattice and spin–orbit shift and the glass's ε∞, which are VASP's.", "check_against_measurements": {"summary": "This method failed its check, against internal photoemission from one group on 12 channels and photoemission from seven groups on silicon. Between channels, a change in the insulator's conduction edge over the channel's valence edge was 0.68 eV off (root mean square), where 0.5 was allowed and predicting no change gives 0.70. A change of insulator was 0.69 eV off for electrons, against 0.64, and 0.87 for holes, against 0.92. Without silica, both were about twice as far off as predicting no change. Against internal photoemission, the conduction edges of insulators other than silica lay 0.5 eV too low on silicon, on average, and 0.5 eV too high on germanium. Barriers for holes were 0.7 eV too high on average, and Al₂O₃'s and HfO₂'s on silicon 0.9 to 2.3 eV too high. Nine of the alloy channels weren't compared, SiGe among them. The channel's gap, which the barrier for electrons subtracts, is unchecked, as are the density, the permittivity and the bonds.", "properties": {}}, "caveats": ["The potential feels no long-range field, and it sets where the ions near the interface end up, and so the interface's dipole. Melting eight pairs again in r²SCAN moved their mean barriers by up to 0.7 eV, and the standard errors leave that out.", "A stack has a gap if r²SCAN gives it over 0.3 eV at its one k-point. The others are averaged in, and the mean is unsound if they are the majority.", "By our own rule, a cell is partly crystallised if its cations' strongest Bragg peak is over half a perfect crystal's. Glassy ones have 0.15 to 0.4 of it, and some lie between.", "The hybrid's gaps of these glasses can miss those of real films by about 2 eV either way. Silica's is 9.9 eV against a measured 8.9 (Afanas'ev and Stesmans, 2000)."], "this_stack": {"electron_barrier_ev": null, "hole_barrier_ev": null, "r2scan_gap_at_one_k_point_ev": 0.018}, "mean_of_all_stacks": {"electron_barrier_ev": null, "hole_barrier_ev": null, "percent_with_a_gap": 30.0}, "partly_crystallised": false, "strongest_bragg_peak_of_the_cations": 0.222, "mean_atom_of_the_channel_faces": {"bonds_to_insulator_anions": 2.25, "bonds_to_insulator_cations": 0.062, "bonds_along_the_face": 0.0, "share_with_under_four_bonds": 0.0}, "largest_force_left_ev_angstrom": 0.32, "quench_ps": 13.8, "structure_from_learned_potential": {"lattice_angstrom": [[10.88, 0.0, 0.0], [0.0, 10.88, 0.0], [0.0, 0.0, 40.003]], "sites_fractional": [["Si", 0.9584, 0.964, 0.3387], ["Si", 0.2377, 0.2544, 0.3355], ["Si", 0.0253, 0.517, 0.3391], ["Si", 0.2281, 0.7257, 0.344], ["Si", 0.5216, 0.0249, 0.336], ["Si", 0.7315, 0.2231, 0.3364], ["Si", 0.5341, 0.5184, 0.3368], ["Si", 0.7457, 0.7424, 0.3412], ["Si", 0.1247, 0.3829, 0.3019], ["Si", 0.373, 0.1284, 0.3046], ["Si", 0.1237, 0.8705, 0.309], ["Si", 0.374, 0.624, 0.3085], ["Si", 0.629, 0.3705, 0.3038], ["Si", 0.8738, 0.1166, 0.304], ["Si", 0.6257, 0.8712, 0.306], ["Si", 0.8756, 0.6227, 0.3074], ["Si", 0.9977, 0.249, 0.2717], ["Si", 0.2467, 0.9965, 0.2732], ["Si", 0.0002, 0.7488, 0.273], ["Si", 0.2552, 0.505, 0.2712], ["Si", 0.4982, 0.251, 0.2709], ["Si", 0.7466, 0.9955, 0.2709], ["Si", 0.4961, 0.7496, 0.2729], ["Si", 0.7542, 0.4996, 0.2719], ["Si", 0.125, 0.125, 0.238], ["Si", 0.375, 0.375, 0.238], ["Si", 0.125, 0.625, 0.238], ["Si", 0.375, 0.875, 0.238], ["Si", 0.625, 0.125, 0.238], ["Si", 0.875, 0.375, 0.238], ["Si", 0.625, 0.625, 0.238], ["Si", 0.875, 0.875, 0.238], ["Si", 0.0, 0.0, 0.204], ["Si", 0.25, 0.25, 0.204], ["Si", 0.0, 0.5, 0.204], ["Si", 0.25, 0.75, 0.204], ["Si", 0.5, 0.0, 0.204], ["Si", 0.75, 0.25, 0.204], ["Si", 0.5, 0.5, 0.204], ["Si", 0.75, 0.75, 0.204], ["Si", 0.125, 0.375, 0.17], ["Si", 0.375, 0.125, 0.17], ["Si", 0.125, 0.875, 0.17], ["Si", 0.375, 0.625, 0.17], ["Si", 0.625, 0.375, 0.17], ["Si", 0.875, 0.125, 0.17], ["Si", 0.625, 0.875, 0.17], ["Si", 0.875, 0.625, 0.17], ["Si", 0.0, 0.25, 0.136], ["Si", 0.25, 0.0, 0.136], ["Si", 0.0, 0.75, 0.136], ["Si", 0.25, 0.5, 0.136], ["Si", 0.5, 0.25, 0.136], ["Si", 0.75, 0.0, 0.136], ["Si", 0.5, 0.75, 0.136], ["Si", 0.75, 0.5, 0.136], ["Si", 0.125, 0.125, 0.102], ["Si", 0.375, 0.375, 0.102], ["Si", 0.125, 0.625, 0.102], ["Si", 0.375, 0.875, 0.102], ["Si", 0.625, 0.125, 0.102], ["Si", 0.875, 0.375, 0.102], ["Si", 0.625, 0.625, 0.102], ["Si", 0.875, 0.875, 0.102], ["Si", 0.0017, 0.9998, 0.067], ["Si", 0.2511, 0.2517, 0.0673], ["Si", 0.9981, 0.5013, 0.0675], ["Si", 0.251, 0.7485, 0.067], ["Si", 0.5078, 0.9948, 0.0683], ["Si", 0.7502, 0.247, 0.068], ["Si", 0.4982, 0.5023, 0.066], ["Si", 0.7469, 0.7492, 0.0669], ["Si", 0.1213, 0.3753, 0.033], ["Si", 0.3877, 0.1277, 0.0367], ["Si", 0.1236, 0.8697, 0.0328], ["Si", 0.3735, 0.6291, 0.0297], ["Si", 0.6222, 0.3686, 0.0347], ["Si", 0.8701, 0.1187, 0.0328], ["Si", 0.6155, 0.8623, 0.0318], ["Si", 0.872, 0.624, 0.0325], ["Si", 0.9708, 0.2708, 0.0005], ["Si", 0.2769, 0.9857, 0.0056], ["Si", 0.994, 0.7474, 0.9966], ["Si", 0.2118, 0.5324, 0.9996], ["Si", 0.5235, 0.2237, 0.9957], ["Si", 0.7743, 0.9578, 0.0003], ["Si", 0.4588, 0.7633, 0.9874], ["Si", 0.7659, 0.4716, 0.0008], ["O", 0.6476, 0.1418, 0.9152], ["O", 0.0633, 0.8528, 0.9008], ["P", 0.971, 0.8243, 0.5405], ["P", 0.3378, 0.3602, 0.9507], ["O", 0.4137, 0.3763, 0.9182], ["P", 0.5705, 0.5723, 0.5916], ["P", 0.4681, 0.4418, 0.5033], ["O", 0.6071, 0.4089, 0.8815], ["O", 0.725, 0.0095, 0.9635], ["O", 0.9783, 0.7102, 0.5156], ["O", 0.8601, 0.0539, 0.4652], ["P", 0.6128, 0.3816, 0.5637], ["O", 0.8823, 0.6744, 0.6257], ["P", 0.0772, 0.1279, 0.388], ["O", 0.0009, 0.7637, 0.6775], ["O", 0.5326, 0.3587, 0.5314], ["P", 0.2687, 0.3667, 0.7656], ["Si", 0.4053, 0.8601, 0.3924], ["O", 0.8767, 0.3793, 0.9893], ["O", 0.695, 0.2815, 0.5709], ["O", 0.1186, 0.4297, 0.8944], ["O", 0.2235, 0.3156, 0.4554], ["O", 0.1215, 0.3405, 0.764], ["O", 0.7762, 0.6645, 0.674], ["O", 0.4475, 0.3343, 0.4774], ["O", 0.7389, 0.7346, 0.3837], ["O", 0.8851, 0.8625, 0.9927], ["O", 0.3946, 0.9293, 0.4288], ["O", 0.1117, 0.8377, 0.5525], ["O", 0.4258, 0.33, 0.9788], ["P", 0.0886, 0.4875, 0.7647], ["P", 0.9127, 0.6846, 0.4804], ["P", 0.4749, 0.0386, 0.443], ["O", 0.2742, 0.8366, 0.5051], ["O", 0.6692, 0.8702, 0.4316], ["O", 0.2024, 0.609, 0.8591], ["O", 0.6659, 0.2286, 0.9765], ["O", 0.3576, 0.7471, 0.8855], ["P", 0.2476, 0.8587, 0.5399], ["P", 0.8523, 0.9443, 0.4851], ["O", 0.8428, 0.4017, 0.4217], ["O", 0.2583, 0.991, 0.6159], ["O", 0.4313, 0.0756, 0.5946], ["O", 0.2871, 0.916, 0.9189], ["O", 0.3657, 0.5166, 0.5143], ["O", 0.7084, 0.5177, 0.9644], ["O", 0.4156, 0.3144, 0.4174], ["P", 0.5806, 0.8935, 0.5034], ["O", 0.2643, 0.2149, 0.8551], ["O", 0.4046, 0.5263, 0.8756], ["O", 0.5056, 0.1009, 0.9675], ["O", 0.1229, 0.6214, 0.3523], ["O", 0.5192, 0.8813, 0.9139], ["P", 0.2872, 0.0799, 0.5841], ["O", 0.4458, 0.0152, 0.6594], ["O", 0.2384, 0.5118, 0.7651], ["O", 0.252, 0.1098, 0.8067], ["O", 0.5009, 0.449, 0.3731], ["P", 0.8983, 0.3424, 0.3932], ["O", 0.2515, 0.2558, 0.9413], ["O", 0.0181, 0.5396, 0.7918], ["O", 0.9768, 0.4286, 0.3697], ["O", 0.1769, 0.0905, 0.4098], ["O", 0.3027, 0.3399, 0.8039], ["O", 0.3744, 0.135, 0.4562], ["O", 0.9923, 0.6374, 0.8892], ["O", 0.9867, 0.0245, 0.3763], ["Si", 0.1684, 0.9629, 0.8988], ["O", 0.1233, 0.1769, 0.3526], ["O", 0.6838, 0.8169, 0.6286], ["O", 0.636, 0.6235, 0.3394], ["O", 0.1097, 0.6336, 0.9898], ["O", 0.5779, 0.5136, 0.487], ["Si", 0.6421, 0.6402, 0.4753], ["Si", 0.1452, 0.1527, 0.9504], ["O", 0.1651, 0.651, 0.9198], ["O", 0.389, 0.6717, 0.8252], ["O", 0.9815, 0.6083, 0.4578], ["P", 0.1224, 0.5607, 0.8891], ["O", 0.2049, 0.0556, 0.975], ["O", 0.9926, 0.2343, 0.4022], ["O", 0.8878, 0.8203, 0.4661], ["O", 0.5189, 0.432, 0.5925], ["O", 0.3813, 0.8926, 0.9915], ["O", 0.2656, 0.474, 0.9613], ["P", 0.3487, 0.6444, 0.8586], ["O", 0.9698, 0.529, 0.6687], ["O", 0.2273, 0.1964, 0.5796], ["O", 0.976, 0.7387, 0.9502], ["O", 0.5143, 0.7563, 0.3948], ["O", 0.7383, 0.6828, 0.9198], ["O", 0.0402, 0.518, 0.7287], ["O", 0.6437, 0.6395, 0.4346], ["P", 0.4348, 0.7477, 0.5886], ["O", 0.8586, 0.8579, 0.3437], ["O", 0.027, 0.2198, 0.9649], ["P", 0.7436, 0.7017, 0.6364], ["O", 0.5572, 0.7085, 0.5708], ["O", 0.8042, 0.2799, 0.3687], ["P", 0.3496, 0.2777, 0.452], ["O", 0.0388, 0.1415, 0.8372], ["P", 0.5077, 0.4672, 0.899], ["O", 0.3497, 0.3116, 0.7413], ["O", 0.3091, 0.3359, 0.3637], ["P", 0.0404, 0.7285, 0.9179], ["O", 0.1982, 0.9906, 0.8598], ["P", 0.656, 0.6282, 0.9441], ["P", 0.9268, 0.6629, 0.6654], ["O", 0.5661, 0.7603, 0.4887], ["P", 0.6389, 0.1165, 0.9507], ["O", 0.4429, 0.9643, 0.3659], ["P", 0.6463, 0.7594, 0.4119], ["O", 0.5258, 0.9102, 0.5363], ["O", 0.7254, 0.9163, 0.5036], ["O", 0.9363, 0.3273, 0.6992], ["O", 0.4302, 0.6232, 0.6077], ["O", 0.5344, 0.5659, 0.9264], ["P", 0.3466, 0.2152, 0.821], ["O", 0.285, 0.7909, 0.3778], ["O", 0.114, 0.0845, 0.9156], ["O", 0.4765, 0.1921, 0.8214], ["O", 0.78, 0.6412, 0.4909], ["O", 0.9493, 0.9379, 0.5158], ["O", 0.2771, 0.993, 0.5522], ["O", 0.3076, 0.5217, 0.4027], ["P", 0.4003, 0.8239, 0.9183], ["P", 0.4031, 0.9875, 0.6264], ["O", 0.562, 0.0958, 0.4205], ["O", 0.3821, 0.7377, 0.9487], ["O", 0.3221, 0.7673, 0.5657], ["P", 0.1682, 0.1137, 0.84], ["O", 0.8858, 0.8152, 0.5679], ["O", 0.4463, 0.8537, 0.6133], ["O", 0.6246, 0.1259, 0.3477], ["O", 0.5238, 0.9873, 0.4778], ["O", 0.6612, 0.5868, 0.6213], ["P", 0.3763, 0.4161, 0.3908], ["O", 0.6594, 0.5225, 0.5605], ["O", 0.5944, 0.7118, 0.9708], ["P", 0.032, 0.4218, 0.695]]}, "structure_after_r2scan": {"lattice_angstrom": [[10.88, 0.0, 0.0], [0.0, 10.88, 0.0], [0.0, 0.0, 40.003]], "sites_fractional": [["Si", 0.9594, 0.9655, 0.3389], ["Si", 0.2503, 0.2464, 0.3357], ["Si", 0.0239, 0.5221, 0.3402], ["Si", 0.2248, 0.7293, 0.3437], ["Si", 0.5229, 0.029, 0.3361], ["Si", 0.7304, 0.2264, 0.3377], ["Si", 0.5342, 0.5229, 0.3388], ["Si", 0.7471, 0.746, 0.3418], ["Si", 0.1291, 0.3828, 0.3054], ["Si", 0.3767, 0.1257, 0.3027], ["Si", 0.1231, 0.873, 0.3086], ["Si", 0.3739, 0.6258, 0.3095], ["Si", 0.6271, 0.3736, 0.3052], ["Si", 0.8738, 0.1208, 0.3051], ["Si", 0.6255, 0.8734, 0.3067], ["Si", 0.876, 0.6238, 0.3074], ["Si", 0.0009, 0.2514, 0.2728], ["Si", 0.2468, 0.9957, 0.2724], ["Si", 0.0001, 0.7492, 0.2728], ["Si", 0.2551, 0.5044, 0.2721], ["Si", 0.5012, 0.2534, 0.2708], ["Si", 0.7479, 0.9974, 0.2715], ["Si", 0.4968, 0.7505, 0.2733], ["Si", 0.7535, 0.4997, 0.2723], ["Si", 0.125, 0.125, 0.238], ["Si", 0.375, 0.375, 0.238], ["Si", 0.125, 0.625, 0.238], ["Si", 0.375, 0.875, 0.238], ["Si", 0.625, 0.125, 0.238], ["Si", 0.875, 0.375, 0.238], ["Si", 0.625, 0.625, 0.238], ["Si", 0.875, 0.875, 0.238], ["Si", 0.0, 0.0, 0.204], ["Si", 0.25, 0.25, 0.204], ["Si", 0.0, 0.5, 0.204], ["Si", 0.25, 0.75, 0.204], ["Si", 0.5, 0.0, 0.204], ["Si", 0.75, 0.25, 0.204], ["Si", 0.5, 0.5, 0.204], ["Si", 0.75, 0.75, 0.204], ["Si", 0.125, 0.375, 0.17], ["Si", 0.375, 0.125, 0.17], ["Si", 0.125, 0.875, 0.17], ["Si", 0.375, 0.625, 0.17], ["Si", 0.625, 0.375, 0.17], ["Si", 0.875, 0.125, 0.17], ["Si", 0.625, 0.875, 0.17], ["Si", 0.875, 0.625, 0.17], ["Si", 0.0, 0.25, 0.136], ["Si", 0.25, 0.0, 0.136], ["Si", 0.0, 0.75, 0.136], ["Si", 0.25, 0.5, 0.136], ["Si", 0.5, 0.25, 0.136], ["Si", 0.75, 0.0, 0.136], ["Si", 0.5, 0.75, 0.136], ["Si", 0.75, 0.5, 0.136], ["Si", 0.125, 0.125, 0.102], ["Si", 0.375, 0.375, 0.102], ["Si", 0.125, 0.625, 0.102], ["Si", 0.375, 0.875, 0.102], ["Si", 0.625, 0.125, 0.102], ["Si", 0.875, 0.375, 0.102], ["Si", 0.625, 0.625, 0.102], ["Si", 0.875, 0.875, 0.102], ["Si", 0.0007, 0.001, 0.0677], ["Si", 0.2513, 0.2523, 0.0681], ["Si", 0.9961, 0.5023, 0.0683], ["Si", 0.2519, 0.7485, 0.0679], ["Si", 0.503, 0.0005, 0.0681], ["Si", 0.75, 0.2471, 0.0683], ["Si", 0.4989, 0.5012, 0.0667], ["Si", 0.7454, 0.7496, 0.0675], ["Si", 0.1202, 0.3742, 0.0351], ["Si", 0.386, 0.1358, 0.0356], ["Si", 0.1238, 0.8715, 0.0348], ["Si", 0.3762, 0.6291, 0.0314], ["Si", 0.6222, 0.3682, 0.0351], ["Si", 0.8711, 0.1208, 0.0332], ["Si", 0.6142, 0.8667, 0.0331], ["Si", 0.8694, 0.6241, 0.0334], ["Si", 0.9744, 0.2721, 0.0015], ["Si", 0.2737, 0.9883, 0.0074], ["Si", 0.9955, 0.7481, 0.9995], ["Si", 0.2109, 0.533, 0.004], ["Si", 0.5281, 0.2293, 0.9951], ["Si", 0.7754, 0.959, 0.0027], ["Si", 0.4676, 0.7692, 0.9922], ["Si", 0.7675, 0.4704, 0.0023], ["O", 0.657, 0.1326, 0.9164], ["O", 0.072, 0.8535, 0.9038], ["P", 0.9693, 0.7807, 0.5374], ["P", 0.3382, 0.3688, 0.9516], ["O", 0.3829, 0.4149, 0.9169], ["P", 0.5821, 0.5929, 0.588], ["P", 0.5024, 0.4316, 0.5052], ["O", 0.6024, 0.3837, 0.8926], ["O", 0.7235, 0.0038, 0.966], ["O", 0.9928, 0.7139, 0.5026], ["O", 0.8261, 0.0812, 0.4883], ["P", 0.6242, 0.3862, 0.5694], ["O", 0.8894, 0.663, 0.6303], ["P", 0.082, 0.1264, 0.3881], ["O", 0.9966, 0.7227, 0.687], ["O", 0.5726, 0.3549, 0.533], ["P", 0.2304, 0.3118, 0.7577], ["Si", 0.4, 0.8675, 0.3916], ["O", 0.8803, 0.3812, 0.9908], ["O", 0.6768, 0.2792, 0.585], ["O", 0.1125, 0.4253, 0.9045], ["O", 0.2417, 0.3236, 0.4635], ["O", 0.0882, 0.2956, 0.7682], ["O", 0.7578, 0.7052, 0.6721], ["O", 0.4702, 0.3202, 0.4815], ["O", 0.7365, 0.7521, 0.3848], ["O", 0.886, 0.8629, 0.9966], ["O", 0.3896, 0.9308, 0.4292], ["O", 0.1051, 0.8065, 0.5504], ["O", 0.4476, 0.3425, 0.9739], ["P", 0.0628, 0.4452, 0.7665], ["P", 0.9097, 0.7192, 0.4695], ["P", 0.4718, 0.0338, 0.4449], ["O", 0.2557, 0.8211, 0.5001], ["O", 0.6565, 0.8517, 0.4372], ["O", 0.2181, 0.5839, 0.8668], ["O", 0.6735, 0.2252, 0.9775], ["O", 0.3617, 0.7327, 0.892], ["P", 0.2356, 0.8429, 0.5352], ["P", 0.8318, 0.953, 0.4965], ["O", 0.852, 0.3902, 0.4255], ["O", 0.2764, 0.9786, 0.6089], ["O", 0.4026, 0.1026, 0.5795], ["O", 0.2934, 0.9143, 0.9212], ["O", 0.4061, 0.5126, 0.5171], ["O", 0.7027, 0.5116, 0.9665], ["O", 0.4251, 0.3224, 0.4217], ["P", 0.5645, 0.8669, 0.5021], ["O", 0.2508, 0.2064, 0.8478], ["O", 0.4475, 0.5383, 0.8698], ["O", 0.508, 0.1044, 0.968], ["O", 0.118, 0.6292, 0.3537], ["O", 0.5249, 0.8771, 0.917], ["P", 0.2566, 0.071, 0.5774], ["O", 0.4808, 0.0488, 0.6412], ["O", 0.2085, 0.4573, 0.7548], ["O", 0.2569, 0.0734, 0.8046], ["O", 0.4972, 0.4589, 0.3761], ["P", 0.8979, 0.3462, 0.3937], ["O", 0.2631, 0.2538, 0.9449], ["O", 0.029, 0.5073, 0.7972], ["O", 0.9628, 0.4461, 0.3717], ["O", 0.1692, 0.0942, 0.4141], ["O", 0.3056, 0.3011, 0.7922], ["O", 0.3781, 0.1344, 0.4583], ["O", 0.0014, 0.6372, 0.8931], ["O", 0.991, 0.0233, 0.3769], ["Si", 0.1768, 0.9633, 0.9004], ["O", 0.1438, 0.1603, 0.3536], ["O", 0.7245, 0.8368, 0.6166], ["O", 0.6388, 0.6243, 0.3437], ["O", 0.1088, 0.6332, 0.9937], ["O", 0.6086, 0.4983, 0.4855], ["Si", 0.6471, 0.6304, 0.4706], ["Si", 0.1506, 0.1541, 0.9514], ["O", 0.1698, 0.6506, 0.9254], ["O", 0.3648, 0.6957, 0.8284], ["O", 0.9651, 0.6731, 0.4395], ["P", 0.1276, 0.5532, 0.8961], ["O", 0.2001, 0.0509, 0.976], ["O", 0.0002, 0.2416, 0.3972], ["O", 0.877, 0.8632, 0.4681], ["O", 0.5138, 0.4611, 0.5888], ["O", 0.3801, 0.8943, 0.9958], ["O", 0.2602, 0.4702, 0.9669], ["P", 0.3535, 0.6458, 0.8615], ["O", 0.8894, 0.5121, 0.6791], ["O", 0.1667, 0.1676, 0.5775], ["O", 0.9828, 0.7471, 0.9535], ["O", 0.5085, 0.763, 0.3939], ["O", 0.75, 0.6828, 0.9249], ["O", 0.9837, 0.4716, 0.7353], ["O", 0.6315, 0.6273, 0.4303], ["P", 0.4651, 0.7779, 0.5709], ["O", 0.8604, 0.8595, 0.3448], ["O", 0.0331, 0.2225, 0.966], ["P", 0.7548, 0.7212, 0.6324], ["O", 0.5867, 0.7021, 0.559], ["O", 0.797, 0.2873, 0.3708], ["P", 0.3636, 0.2805, 0.456], ["O", 0.0362, 0.1017, 0.8327], ["P", 0.5092, 0.4717, 0.9009], ["O", 0.2836, 0.2424, 0.7306], ["O", 0.3424, 0.298, 0.3654], ["P", 0.0477, 0.7306, 0.9213], ["O", 0.2083, 0.9819, 0.8613], ["P", 0.6595, 0.6281, 0.9469], ["P", 0.9006, 0.6506, 0.6716], ["O", 0.5557, 0.7355, 0.4881], ["P", 0.6434, 0.1134, 0.9519], ["O", 0.4428, 0.976, 0.3675], ["P", 0.6374, 0.7572, 0.4114], ["O", 0.494, 0.8727, 0.5351], ["O", 0.7022, 0.8944, 0.5096], ["O", 0.9456, 0.2905, 0.6934], ["O", 0.4553, 0.6694, 0.5987], ["O", 0.5387, 0.5749, 0.927], ["P", 0.3427, 0.1905, 0.8156], ["O", 0.2807, 0.7972, 0.3777], ["O", 0.1245, 0.0881, 0.9159], ["O", 0.4722, 0.1754, 0.8214], ["O", 0.7868, 0.6588, 0.4824], ["O", 0.9205, 0.9147, 0.5266], ["O", 0.2476, 0.9825, 0.5455], ["O", 0.2789, 0.4909, 0.398], ["P", 0.4057, 0.8213, 0.9222], ["P", 0.4237, 0.0088, 0.6109], ["O", 0.5731, 0.086, 0.4265], ["O", 0.3879, 0.7414, 0.9537], ["O", 0.3231, 0.7694, 0.5606], ["P", 0.1672, 0.089, 0.8366], ["O", 0.892, 0.7186, 0.5612], ["O", 0.4863, 0.8907, 0.5945], ["O", 0.6247, 0.1286, 0.3499], ["O", 0.5067, 0.97, 0.4811], ["O", 0.6613, 0.6136, 0.6203], ["P", 0.3758, 0.4032, 0.3905], ["O", 0.6924, 0.5146, 0.5659], ["O", 0.5996, 0.7095, 0.9743], ["P", 0.003, 0.4127, 0.6947]]}, "definitions": "The barrier for holes is the channel's valence edge less the insulator's, and that for electrons is the insulator's conduction edge less the channel's. By our own rule, the glass's valence edge passes over one filled level for every 20 anions, which in oxides usually puts it 0.2 to 0.7 eV under the highest, and with nitrogen can put it further. Its conduction edge passes over up to as many empty levels that are spread over fewer than ten atoms.", "notes_on_the_results": {"why_null": "Most of this design's stacks have no gap, so charge can cross their interfaces and pin the line-up. The mean barriers are left null, as are those of each stack with no gap."}, "run_times": ["r²SCAN and HSE06 on the channel's crystal in our DFT code (8 atoms): 26 s on 16 vCPUs (Intel Xeon).", "melt, quench and vibrations of the glass with PET-MAD, 6 runs (107 atoms): 1,215 to 2,774 s each on 4 vCPUs (AMD EPYC, Intel Xeon).", "r²SCAN relaxation of the glass in our DFT code, 6 runs (107 atoms): 667 to 1,378 s each on 16 vCPUs (AMD EPYC, Intel Xeon).", "levels of the glass in our DFT code, once with HSE06 and twice with dielectric-dependent PBE0, 6 runs (107 atoms): 243 to 469 s each on 16 vCPUs (AMD EPYC, Intel Xeon).", "melt and quench of the insulator on the channel with PET-MAD, 10 runs (228 atoms): 528 to 1,552 s each on 16 vCPUs (AMD EPYC, Intel Xeon).", "r²SCAN relaxation of the stack in our DFT code, 10 runs (228 atoms): 185 to 656 s each on 16 vCPUs (AMD EPYC, Intel Xeon)."]}